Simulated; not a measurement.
{"formula": "Cr2GaC", "space_group": "R-3m", "property": "magnetocrystalline anisotropy and orbital moments", "method": {"name": "r²SCAN with spin–orbit coupling, in the projected form, by second variation, summed by tetrahedra", "program": "dft", "known_error": "On 20 ferromagnetic metals in our tests, given their measured structures and orders, it had the measured easy direction for 16 and the anisotropy constant within a factor of two for 10, but another order can reverse its sign. r²SCAN has no unique form for spins that can tilt. On 60 random magnets with small cells, in the DFT code but with smearing, older PAW data and coarser k-meshes, the spin–orbit part in its multicollinear form, which we trust less, differed from the projected form's by a median of 21%, and had the other sign for 6. In the projected form, second variation came within 10% of self-consistent runs for 56 of the 58 of those that had both."}, "notes": ["In the calculated order, spins are opposed in all of the Cr–Cr pairs at 2.70 Å and in none at 2.96 Å. The real crystal's pattern can be another.", "The anisotropy is for 0 K, and includes the dipolar energy. We haven't tested the orbital moments against measurements.", "The remaining notes are on the crystal's structure and ground state.", "r²SCAN puts the magnetic metals Cr, Fe and Co too low in energy beside many of their compounds, so one that has been made can seem unstable, most of all where that element is among its competing phases.", "r²SCAN can give a metal moments that are too large, or that the real one lacks, and can choose the wrong order."], "caution": "The crystal's structure or ground state is in some doubt; see the notes after the results.", "structure": {"cell": {"a": 2.957, "c": 18.862}, "sites": [["Cr", "6c", 0, 0, 0.2223], ["Ga", "3a", 0, 0, 0], ["C", "3b", 0, 0, 0.5]], "relaxed_in": "r²SCAN", "starting_structure": "a calculated one from the Alexandria database"}, "values": {"anisotropy_constant_MJ_per_m3": -0.24, "anisotropy_energy_meV_per_magnetic_atom": -0.036, "easy_plane_at_right_angles_to": "c", "direction_is_clear_of_the_k_point_error": true, "orbital_moments_μB": {"spins along c": {"Cr": -0.01, "Ga": -0.002}, "spins along a": {"Cr": -0.011, "Ga": 0.0}}}, "ground_state": {"method": "r²SCAN", "program": "dft", "energy_above_hull_meV_per_atom": 21, "magnetic_order": "antiferromagnetic"}, "notes_on_the_results": {"notes": ["Spin–orbit coupling is added to the collinear state by second variation. In r²SCAN the spin moments within atomic spheres are Cr ±1.88, Ga ±0.09 μB.", "The spins lie in the plane at right angles to c. Along c they cost 0.0356 meV per magnetic atom more, so K = −0.239 MJ/m³, to within about 0.005 from the k-points and how they are summed.", "In meV per magnetic atom, the energy along a less that along c is made of +0.041 from spin–orbit coupling in second variation with smearing, +0.001 from removing the smearing and −0.078 from the dipolar fields between the atoms (without a sample's shape). Half the change in each element's spin–orbit energy is Cr +0.054, Ga −0.013, C +0.000. That splits what two elements cause together equally between them, and would add up to the first part if second order were exact.", "Orbital moments are means over a site's atoms, projected on orthogonalised (Löwdin) atomic orbitals, in second variation, and positive where parallel to the atom's spin.", "The dipolar part is summed over the spin density of the run without spin–orbit coupling. It leaves out each atom's field on itself, taking an atom to be all the points that lie nearest to it. With touching spheres as the atoms, it would be −0.072 meV per magnetic atom, in place of −0.078.", "In its projected form, r²SCAN sees the spin density only along the direction that is being tested, so a tilt of the spins away from that direction has no exchange field.", "The finest k-mesh has 3,200 points. The directions' energies are summed on it by tetrahedra, which have no smearing but converge more slowly with the k-mesh. The density, the spin and orbital moments and the elements' shares have a Gaussian smearing of 0.1 eV. The PAW data and the cutoff, of 528 eV, are the defaults of the DFT code.", "The remaining notes are on the crystal's structure and ground state.", "The crystal lies 21 meV per atom above another structure of this formula, one from the Materials Project in space group P6_3/mmc."]}, "run_times": {"this_property": ["r²SCAN single point (8 atoms, 400 k-points, spin-polarised): 9 s on 4 vCPUs (Intel Xeon).", "NumPy and SciPy, dipolar sum over the spin density: 2 s on 4 vCPUs (Intel Xeon).", "r²SCAN single point with force-theorem magnetic anisotropy, continued from the converged state (8 atoms, 400 k-points, 3,200-point k-mesh for the non-self-consistent bands, spin-polarised): 90 s on 4 vCPUs (Intel Xeon).", "Together these used 6.7 vCPU-minutes."]}}